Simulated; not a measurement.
{"material": "amorphous Zr₀.₉Ta₀.₁O₂.₀₅ on GaN", "family": "amorphous insulators on GaN and silicon carbide", "design": {"channel": "GaN", "host": "Zr", "guest": "Ta", "share": 0.1, "nitrogen": 0}, "what": "one cell of amorphous Zr₀.₉Ta₀.₁O₂.₀₅", "formula": "Ta4Zr31O72", "method": "Quenched from the melt with the learned potential PET-MAD, which also gave the vibrations, and relaxed with its cell in r²SCAN (our DFT code). The gap with vibrations is from one snapshot, so its difference from the gap at rest is noisy. A gap is at Γ. It passes over one filled level for every 20 anions, and up to as many empty ones that are spread over fewer than ten atoms. The optical permittivity is from r²SCAN in VASP.", "check_against_measurements": {"summary": "Barriers for holes were compared with 18 photoemission values from three groups, mostly of simple oxides on GaN. A change of insulator within one group's values was 0.63 eV off, against 1.03 eV for predicting no change, but among the metal oxides alone it was hardly better than predicting no change. Barriers for electrons failed the same check (1.6 eV off, no better than no change), and oxynitrides, the interface's own dipole and the other properties are unchecked.", "properties": {"barrier for holes": {"bar": "missed, with an error in a change of 0.63 eV, where 0.5 was allowed and predicting no change gives 1.03", "least_change_taken_as_resolved": "0.65 eV"}}, "failed": {"barrier for electrons": "an error in a change of 1.63 eV, against a bar of 0.50 and 1.60 for predicting no change"}}, "known_limit": "Against 12 measured cases on GaN and SiC, ten of this method's conduction edges were within about 0.8 eV, as often high as low. MgO's was about 3 eV too low, and that of an oxide of Al and Ti 1.5 eV too high. So a change in the barrier for electrons between insulators was no better than predicting none.", "caveats": ["By our own rule, a cell is partly crystallised if its cations' strongest Bragg peak is over half a perfect crystal's. Glassy ones have 0.15 to 0.4 of it, and some lie between.", "The hybrid's gaps of these glasses can miss those of real films by about 2 eV either way. Silica's is 9.9 eV against a measured 8.9 (Afanas'ev and Stesmans, 2000), and MgO's barriers on GaN are 2.3 eV for holes and 0.1 for electrons, against a measured 1.2 and 2.8 (Supardan and colleagues, 2019)."], "quench_ps": 13.8, "partly_crystallised": false, "density_g_cm3": 5.635, "optical_permittivity_zz": 4.594, "gap_ev": {"r2scan": 4.189, "hse06": 5.258, "dielectric_dependent_pbe0": 5.722, "dielectric_dependent_pbe0_with_vibrations": 5.474}, "cations": {"Ta": {"anions_around": 6.25, "median_bond_angstrom": 1.997}, "Zr": {"anions_around": 6.742, "median_bond_angstrom": 2.15}}, "largest_force_left_ev_angstrom": 0.026, "structure_from_learned_potential": {"lattice_angstrom": [[11.18, 0.0, 0.0], [0.0, 11.18, 0.0], [0.0, 0.0, 11.18]], "sites_fractional": [["O", 0.1719, 0.7448, 0.7462], ["O", 0.364, 0.943, 0.4347], ["O", 0.3624, 0.9406, 0.7248], ["O", 0.595, 0.938, 0.5372], ["O", 0.4884, 0.2047, 0.827], ["O", 0.1501, 0.7536, 0.2566], ["O", 0.6466, 0.7948, 0.2531], ["Zr", 0.9343, 0.5901, 0.3508], ["Zr", 0.5356, 0.886, 0.6968], ["O", 0.443, 0.3373, 0.0128], ["Zr", 0.5303, 0.6942, 0.9604], ["O", 0.2533, 0.3932, 0.3109], ["O", 0.9196, 0.4022, 0.2887], ["Zr", 0.7671, 0.6815, 0.1397], ["Zr", 0.406, 0.404, 0.8277], ["O", 0.8363, 0.656, 0.8069], ["Zr", 0.7761, 0.9945, 0.5975], ["O", 0.1856, 0.884, 0.0292], ["O", 0.5818, 0.6164, 0.1225], ["O", 0.805, 0.9996, 0.4172], ["Zr", 0.5244, 0.8523, 0.3875], ["Zr", 0.2507, 0.5902, 0.3517], ["Zr", 0.4895, 0.5712, 0.596], ["O", 0.5015, 0.2128, 0.3842], ["O", 0.2985, 0.579, 0.1752], ["O", 0.9455, 0.6444, 0.1695], ["Zr", 0.193, 0.0553, 0.0824], ["O", 0.3969, 0.5403, 0.4391], ["O", 0.7599, 0.8137, 0.6458], ["O", 0.9118, 0.7054, 0.4768], ["Ta", 0.8967, 0.0053, 0.2739], ["O", 0.7644, 0.534, 0.0129], ["O", 0.4916, 0.4315, 0.2101], ["O", 0.6013, 0.4361, 0.4285], ["Zr", 0.3755, 0.1046, 0.3347], ["O", 0.1352, 0.6794, 0.0323], ["Zr", 0.8672, 0.4688, 0.8653], ["O", 0.4249, 0.7489, 0.6235], ["O", 0.9267, 0.3439, 0.0003], ["Ta", 0.2627, 0.8169, 0.6317], ["O", 0.0495, 0.5031, 0.8795], ["O", 0.5937, 0.0507, 0.991], ["O", 0.9475, 0.1731, 0.2369], ["Zr", 0.32, 0.1289, 0.7468], ["Zr", 0.6072, 0.4301, 0.0665], ["Zr", 0.3163, 0.4007, 0.1408], ["Ta", 0.0269, 0.8003, 0.1008], ["O", 0.8353, 0.1259, 0.9186], ["O", 0.3408, 0.5504, 0.7475], ["O", 0.2592, 0.2881, 0.8164], ["Zr", 0.5526, 0.2605, 0.5449], ["O", 0.6714, 0.9813, 0.7794], ["Zr", 0.1993, 0.6139, 0.8773], ["Zr", 0.0851, 0.1108, 0.525], ["O", 0.0327, 0.9847, 0.3943], ["O", 0.3447, 0.1699, 0.1585], ["O", 0.9023, 0.9506, 0.7532], ["O", 0.274, 0.9582, 0.226], ["O", 0.0854, 0.1406, 0.9544], ["O", 0.3512, 0.6899, 0.9545], ["O", 0.7671, 0.3297, 0.7662], ["O", 0.7395, 0.5648, 0.2856], ["Zr", 0.54, 0.5863, 0.3103], ["Zr", 0.304, 0.7671, 0.1203], ["O", 0.7682, 0.0513, 0.1619], ["O", 0.4006, 0.1667, 0.5969], ["O", 0.5774, 0.687, 0.4569], ["O", 0.6986, 0.8, 0.0105], ["O", 0.226, 0.7322, 0.4834], ["O", 0.4865, 0.3917, 0.6563], ["Zr", 0.6216, 0.9328, 0.1285], ["Zr", 0.1903, 0.888, 0.3736], ["O", 0.1988, 0.1551, 0.3836], ["O", 0.655, 0.5683, 0.647], ["O", 0.9176, 0.4916, 0.6854], ["O", 0.1448, 0.1075, 0.6995], ["O", 0.8406, 0.4813, 0.4836], ["O", 0.9311, 0.8187, 0.9702], ["O", 0.0382, 0.9734, 0.1575], ["Zr", 0.6796, 0.1714, 0.8291], ["O", 0.716, 0.3231, 0.1994], ["O", 0.5211, 0.9973, 0.2639], ["Zr", 0.9848, 0.1057, 0.8062], ["O", 0.5941, 0.7615, 0.8095], ["Zr", 0.1093, 0.3348, 0.9334], ["O", 0.4032, 0.7346, 0.295], ["O", 0.9956, 0.2868, 0.7772], ["O", 0.5358, 0.5139, 0.9113], ["O", 0.0317, 0.2859, 0.4904], ["O", 0.4674, 0.8396, 0.0695], ["Zr", 0.8881, 0.3299, 0.6127], ["Zr", 0.8151, 0.6333, 0.6165], ["Zr", 0.4564, 0.1567, 0.008], ["Zr", 0.7919, 0.8266, 0.8371], ["O", 0.9169, 0.1274, 0.6161], ["Ta", 0.7501, 0.3863, 0.3582], ["O", 0.1707, 0.9392, 0.5607], ["O", 0.2593, 0.4564, 0.9625], ["O", 0.3176, 0.0718, 0.9403], ["O", 0.6636, 0.1503, 0.6416], ["O", 0.0905, 0.5162, 0.3874], ["O", 0.1477, 0.3115, 0.1202], ["Zr", 0.8291, 0.2209, 0.0872], ["O", 0.6701, 0.2752, 0.9869], ["Zr", 0.0832, 0.3234, 0.3136], ["O", 0.8766, 0.8417, 0.2119], ["O", 0.7591, 0.2677, 0.4757]]}, "structure_after_r2scan": {"lattice_angstrom": [[11.295, -0.187, 0.16], [-0.187, 11.21, 0.147], [0.16, 0.147, 10.953]], "sites_fractional": [["O", 0.1823, 0.7409, 0.7406], ["O", 0.3567, 0.9317, 0.4462], ["O", 0.3564, 0.9455, 0.7241], ["O", 0.5955, 0.9351, 0.541], ["O", 0.4859, 0.2044, 0.826], ["O", 0.1381, 0.7517, 0.2582], ["O", 0.6406, 0.7881, 0.2533], ["Zr", 0.9473, 0.5966, 0.3401], ["Zr", 0.528, 0.8958, 0.7041], ["O", 0.4404, 0.3371, 0.0142], ["Zr", 0.5293, 0.6937, 0.9599], ["O", 0.2511, 0.3863, 0.3172], ["O", 0.9225, 0.4098, 0.2761], ["Zr", 0.7687, 0.6852, 0.1347], ["Zr", 0.4063, 0.4033, 0.8294], ["O", 0.8432, 0.6577, 0.8058], ["Zr", 0.7765, 0.9948, 0.5949], ["O", 0.1828, 0.8939, 0.0333], ["O", 0.5885, 0.6143, 0.1201], ["O", 0.784, 0.0062, 0.4091], ["Zr", 0.5158, 0.8437, 0.3991], ["Zr", 0.2586, 0.5885, 0.3615], ["Zr", 0.4952, 0.5781, 0.6053], ["O", 0.5093, 0.2068, 0.3804], ["O", 0.2888, 0.5789, 0.1768], ["O", 0.9445, 0.6486, 0.155], ["Zr", 0.196, 0.0659, 0.0945], ["O", 0.4001, 0.5379, 0.4505], ["O", 0.7765, 0.8151, 0.6381], ["O", 0.9215, 0.7087, 0.4664], ["Ta", 0.8899, 0.0044, 0.2757], ["O", 0.7659, 0.5306, 0.0106], ["O", 0.487, 0.4357, 0.2107], ["O", 0.6039, 0.4335, 0.4246], ["Zr", 0.3806, 0.0939, 0.3445], ["O", 0.1365, 0.6884, 0.0273], ["Zr", 0.875, 0.4714, 0.8659], ["O", 0.4285, 0.7627, 0.6076], ["O", 0.9279, 0.3413, 0.0012], ["Ta", 0.2652, 0.8235, 0.6175], ["O", 0.0554, 0.5028, 0.8797], ["O", 0.5884, 0.0461, 0.9866], ["O", 0.94, 0.1717, 0.2342], ["Zr", 0.3141, 0.1294, 0.7489], ["Zr", 0.6068, 0.4297, 0.0644], ["Zr", 0.3168, 0.4027, 0.1451], ["Ta", 0.0297, 0.8064, 0.0989], ["O", 0.8294, 0.1287, 0.9174], ["O", 0.3529, 0.5565, 0.7491], ["O", 0.2582, 0.2892, 0.8142], ["Zr", 0.5501, 0.264, 0.5414], ["O", 0.6802, 0.9778, 0.7754], ["Zr", 0.2058, 0.6162, 0.877], ["Zr", 0.0782, 0.104, 0.5281], ["O", 0.0028, 0.9793, 0.4166], ["O", 0.3484, 0.1671, 0.1677], ["O", 0.9116, 0.9519, 0.7513], ["O", 0.2835, 0.9481, 0.2257], ["O", 0.082, 0.1367, 0.9625], ["O", 0.3526, 0.6934, 0.9552], ["O", 0.773, 0.3271, 0.7654], ["O", 0.7455, 0.5699, 0.2857], ["Zr", 0.5463, 0.5875, 0.3115], ["Zr", 0.299, 0.771, 0.1214], ["O", 0.7667, 0.0465, 0.1561], ["O", 0.3916, 0.1701, 0.5903], ["O", 0.5831, 0.6837, 0.4592], ["O", 0.6969, 0.8013, 0.0035], ["O", 0.2194, 0.7335, 0.477], ["O", 0.4877, 0.3943, 0.6575], ["Zr", 0.6187, 0.9285, 0.1294], ["Zr", 0.1677, 0.897, 0.367], ["O", 0.1969, 0.1153, 0.3798], ["O", 0.663, 0.5674, 0.645], ["O", 0.9241, 0.495, 0.6834], ["O", 0.1417, 0.1056, 0.7014], ["O", 0.8502, 0.4841, 0.4792], ["O", 0.933, 0.8315, 0.9693], ["O", 0.0531, 0.9679, 0.1913], ["Zr", 0.6767, 0.1694, 0.8255], ["O", 0.716, 0.3286, 0.1999], ["O", 0.5207, 0.9892, 0.2708], ["Zr", 0.9822, 0.1067, 0.8135], ["O", 0.5872, 0.7584, 0.7985], ["Zr", 0.1104, 0.3338, 0.9329], ["O", 0.404, 0.7239, 0.2983], ["O", 0.0034, 0.2881, 0.7753], ["O", 0.5366, 0.516, 0.9111], ["O", 0.0362, 0.2793, 0.4835], ["O", 0.4682, 0.836, 0.0707], ["Zr", 0.8939, 0.3328, 0.6121], ["Zr", 0.8225, 0.6358, 0.6126], ["Zr", 0.4607, 0.1582, 0.0129], ["Zr", 0.7993, 0.8269, 0.8316], ["O", 0.9083, 0.134, 0.6216], ["Ta", 0.7553, 0.3928, 0.3579], ["O", 0.1587, 0.936, 0.5599], ["O", 0.2597, 0.4557, 0.9634], ["O", 0.3166, 0.0789, 0.9479], ["O", 0.6495, 0.1491, 0.6405], ["O", 0.0924, 0.5137, 0.3828], ["O", 0.152, 0.2994, 0.1225], ["Zr", 0.8201, 0.2204, 0.0881], ["O", 0.6595, 0.2687, 0.9906], ["Zr", 0.0758, 0.3303, 0.3071], ["O", 0.8733, 0.8423, 0.2089], ["O", 0.7615, 0.2735, 0.4791]]}, "run_times": ["r²SCAN and HSE06 on the channel's crystal in our DFT code (4 atoms): 11 s on 16 vCPUs (Intel Xeon).", "melt, quench and vibrations of the glass with PET-MAD, 6 runs (107 atoms): 2,308 to 2,404 s each on 4 vCPUs (AMD EPYC).", "r²SCAN relaxation of the glass in our DFT code, 6 runs (107 atoms): 113 to 614 s each on 16 vCPUs (AMD EPYC, Intel Xeon).", "levels of the glass in our DFT code, once with HSE06 and twice with dielectric-dependent PBE0, 6 runs (107 atoms): 336 to 632 s each on 16 vCPUs (AMD EPYC, Intel Xeon).", "melt and quench of the insulator on the channel with PET-MAD, 10 runs (284 atoms): 1,248 to 1,558 s each on 16 vCPUs (AMD EPYC, Intel Xeon).", "r²SCAN relaxation of the stack in our DFT code, 10 runs (374 atoms): 373 to 942 s each on 16 vCPUs (AMD EPYC, Intel Xeon)."]}